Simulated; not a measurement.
{"property": "capture of carriers at a defect's level", "host": "zinc-blende GaP", "formula": "GaP", "space_group": "F-43m", "defect": "Sn on a site of P", "symbol": "Sn_P", "level": "(0/-1)", "series": ["Capture at the levels of Sn_P in zinc-blende GaP", "Capture at the (0/-1) level of Sn_P in zinc-blende GaP, alone and with a neighbouring defect", "Capture at the (0/-1) level of defects on a site of P in zinc-blende GaP", "Capture at the (0/-1) level of Sn on an anion's site, in several hosts"], "method": "Every value is calculated by DFT, and not measured, in our plane-wave PAW DFT code. Each is under its method's name: the screened hybrid HSE06; DD-r²SCAN, which is r²SCAN with a share of 1/ε∞ = 0.107 of unscreened exact exchange; the middle-range hybrid HISS; or plain r²SCAN, whose gap is too narrow. The cell has 216 sites, on r²SCAN's lattice, with one mean-value k-point and smooth cutoffs centred on 300 eV (HSE06 and HISS) and 360 eV (DD-r²SCAN and r²SCAN). Each charge's start came from a search of many sites, shapes and spins in r²SCAN and HSE06. HSE06 relaxed those starts. To find two states that a downhill path joins, one charge's structure is then given the other charge and relaxed. Each method relaxed both states at those spins, and followed each along the line through the minima, with closed shells kept unpolarised. Lower electronic states were searched for at both minima's structures, and not at the other points. The points take a looser SCF tolerance than the default, which moved a test's energy by under 0.2 meV. Where the carrier leaves its orbital on the defect, the difference of the two curves is extended as a straight line. Levels have Kumagai and Oba's correction (Phys. Rev. B 89, 195205), and count from that method's own band edges. The ions beyond the cell are added, as a second vibration that a point charge displaces, to the relaxation energies, Huang–Rhys factors, light, barriers and cross-sections. Cross-sections follow Alkauskas, Yan and Van de Walle (Phys. Rev. B 90, 075202), on each method's anharmonic curves. All take HSE06's electron–phonon coupling with the bands within 26 meV of the edge, uncorrected for the cell's charge, and a point charge's Sommerfeld factor at HSE06's harmonic mean mass. That analysis is by our own code. There is no spin–orbit coupling, dispersion term, vibrational entropy or narrowing of the gap by vibrations.", "lab_check": {"result": "This kind missed most of the marks that were set before it was compared with measurements. Only its levels passed. The figures are HSE06's, mostly for Si, Ge and GaN, and no gate oxide or silicon nitride was checked.", "levels": "Passed in HSE06 and DD-r²SCAN, and missed in the other two. 55 of 57 were found, and missed by 0.13 eV on average (10% of the gap), and by up to 0.67. DD-r²SCAN's missed by 0.13, HISS's by 0.18 and r²SCAN's by 0.28. Differences within a host missed by 0.14 eV, which is 90% of their mean size, though those over 0.2 eV had the right sign in 93% of pairs. The only three in oxides (Ga₂O₃ and ZnO) were all about 0.4 eV too shallow (34 to 71% of their depth). HSE06's gaps of GaN and AlN are 8% too narrow, and the other hybrids' 5 to 16% too wide. Oxides' gaps may be further off.", "relaxation_energies": "Missed. 20 were too large by 0.17 eV on average (53% of the measured mean), as an offset and not a factor, and the other hybrids' were larger still. In GaN about 0.07 eV of that comes from how the measured ones are defined. Changes within a host were good to 28%, and those over 0.1 eV had the right sign in 96% of pairs. Ten phonon energies were 37% too low, largely as they leave out the ions beyond the cell.", "light": "Missed. All 16 energies were too low, by 0.45 eV on average (17%; DD-r²SCAN's missed by 12% and HISS's by 11%) and by up to 1.3 in ZnO, though changes over 0.2 eV within a host all had the right sign. Ten widths in GaN were within 11% on average, but their order was unreliable.", "cross_sections": "Missed badly. 30 of 44 got a value. The 16 that release under three times their relaxation energy were off by a median factor of 10, and by up to 10⁵. The other 14 were off by a median factor of about 6,000, and by up to 10¹⁰ or more, nearly all too low, as were all 7 at attractive centres.", "barriers": "Missed. The cross-sections' own had a value for only 11, which missed by 0.02 eV on average, or as much as their size. Of the 16 classical barriers on the curves, 8 were under 0.1 eV, and the rest were 0.12 to 2.3 eV. So a high barrier or a small cross-section here doesn't show that the real capture is slow."}, "known_error": "A random sample, of 69 levels of 25 defects, was repeated in HSE06 in a cell about twice as large, at one k-point. In gaps over 2 eV the levels moved by 0.3% of the gap on average, the relaxation energies by 1.5% of their mean and the barriers by 5% of theirs. In narrower gaps those were 1.3%, 7% and 27%, the last mostly in a few cases. Cross-sections typically moved under twofold, but at worst by over 10⁵ (in Ge). By the later, fuller set of those repeats, about one in nine distances between the minima, and one in seven Huang–Rhys factors, moved by 10% or more. Searching 26 crossings in all coordinates changed their barriers by about 20% of their mean, and lowered 5 by over 0.1 eV. In a small cell, VASP's HSE06 repeated 172 sums of the two relaxation energies to 0.3% of their mean in the wider gaps, and to 0.5% in the narrower. In one more it ended in another electronic state, and was 55% higher. A barrier that rests on an extended curve is rough. Searching 47 defects again, with three times the random moves, found a state that was over 0.1 eV lower at 5 of their 154 stable charges (3%), all in oxides.", "definitions": "Q is the mass-weighted distance along the straight line from the higher charge's minimum (x = 0) to the lower's (x = 1). A charge's relaxation energy is its energy at the other's structure above its own minimum. Its phonon energy is from the cell's curvature along Q about that minimum, and its Huang–Rhys factor counts the phonons in its relaxation. A barrier on the curves is the least classical energy at which the two states meet, with the carrier at its band's edge. Tunnelling or a crossing off the line can make a real activation energy far lower, and a repulsive centre's field adds to it. Marcus's is (released − λ)²/4λ, for the mean relaxation energy λ, where the two are within twofold. A capture is inverted if it releases more than the final charge's relaxation energy. Light's energies are vertical ones, between the level and that band's edge. They're given where they lie in the gap and both charges keep the carrier on the defect, and don't show that it glows. A width is at half height, for a Gaussian. It takes one vibration along the line for all those in the cell, and so is narrower than they would give wherever soft and stiff ones both take part. A cross-section is for direct capture by many phonons alone, into one final structure, and is the coefficient over √(3kT/m), with the density-of-states mass. It leaves out capture through excited or hydrogen-like states, other vibrations, Auger capture and light, so a real one can be far larger. The carrier is taken to be in its band, though many oxides trap holes by themselves. A host's atom between the sites, with an empty site beside it, has sometimes just swung aside by about 1 Å, with its bonds whole. A small v is a vacancy.", "notes_with_values_in_HSE06_unless_they_name_another_method": ["Some of these results are doubtful; see the notes after them."], "band_gap_eV": {"HSE06": 2.26, "DD-r²SCAN": 2.35, "HISS": 2.54, "r²SCAN": 1.85}, "level_above_valence_band_eV": {"HSE06": 0.56, "DD-r²SCAN": 0.59, "HISS": 0.68, "r²SCAN": 0.37}, "distance_between_the_minima_u½Å": {"HSE06": 1.95, "DD-r²SCAN": 1.87, "HISS": 2.0, "r²SCAN": 1.68}, "longest_move_of_an_atom_Å": {"HSE06": 0.11, "DD-r²SCAN": 0.1, "HISS": 0.12, "r²SCAN": 0.09}, "part_of_each_relaxation_energy_from_ions_beyond_the_cell_eV": 0.02, "states": [{"charge": 0, "net_spin_μB": 1, "structure_in_HSE06": "One Sn lies on a 4-fold site of P, with 4 Ga at 2.52 to 2.67 Å.", "relaxation_energy_eV": {"HSE06": 0.2, "DD-r²SCAN": 0.19, "HISS": 0.25, "r²SCAN": 0.14}, "phonon_energy_meV": {"HSE06": 20, "DD-r²SCAN": 20, "HISS": 21, "r²SCAN": 19}, "Huang_Rhys_factor": {"HSE06": 9.6, "DD-r²SCAN": 8.8, "HISS": 11.0, "r²SCAN": 6.7}}, {"charge": -1, "net_spin_μB": 0, "structure_in_HSE06": "One Sn lies on a 4-fold site of P, with 4 Ga at 2.51 Å.", "relaxation_energy_eV": {"HSE06": 0.26, "DD-r²SCAN": 0.25, "HISS": 0.32, "r²SCAN": 0.19}, "phonon_energy_meV": {"HSE06": 24, "DD-r²SCAN": 24, "HISS": 26, "r²SCAN": 23}, "Huang_Rhys_factor": {"HSE06": 11.0, "DD-r²SCAN": 9.9, "HISS": 12.0, "r²SCAN": 7.8}}], "electron_capture": {"reaction": "Sn_P(0) + e⁻ → Sn_P(-1)", "centre": "neutral", "energy_released_eV": {"HSE06": 1.7, "DD-r²SCAN": 1.76, "HISS": 1.86, "r²SCAN": 1.47}, "barrier_rests_on_an_extended_curve_in": "HSE06, DD-r²SCAN and HISS", "Marcus's_barrier_eV": {"HSE06": 2.29, "DD-r²SCAN": "over 2.5", "HISS": 2.17, "r²SCAN": "over 2.5"}, "emitted_light_eV": {"HSE06": 1.44, "DD-r²SCAN": 1.51, "HISS": 1.54, "r²SCAN": 1.28}, "its_width_at_0_K_eV": {"HSE06": 0.2, "DD-r²SCAN": 0.2, "HISS": 0.22, "r²SCAN": 0.17}, "absorbed_light_that_frees_the_carrier_eV": {"HSE06": 1.91, "DD-r²SCAN": 1.95, "HISS": 2.12, "r²SCAN": 1.61}, "doubts_on_the_cross_section": "In HSE06 the capture releases over three times its relaxation energy, where one vibration gives far too little, and other routes usually take over.", "direct_multiphonon_cross_section_at_300_K_cm²": {"HSE06": "under 1e-24", "DD-r²SCAN": "under 1e-24", "HISS": "under 1e-24", "r²SCAN": "under 1e-24"}, "in_HSE06": {"coupling_eV_per_u½Å": 0.001, "coupling_taken_at": "Sn_P(-1)", "Sommerfeld_factor_at_300_K": 1.0}}, "hole_capture": {"reaction": "Sn_P(-1) + h⁺ → Sn_P(0)", "centre": "attractive", "energy_released_eV": {"HSE06": 0.56, "DD-r²SCAN": 0.59, "HISS": 0.68, "r²SCAN": 0.37}, "barrier_rests_on_an_extended_curve_in": "HSE06, DD-r²SCAN, HISS and r²SCAN", "Marcus's_barrier_eV": {"HSE06": 0.11, "DD-r²SCAN": 0.16, "HISS": 0.13, "r²SCAN": 0.06}, "emitted_light_eV": {"HSE06": 0.35, "DD-r²SCAN": 0.4, "HISS": 0.42, "r²SCAN": 0.23}, "its_width_at_0_K_eV": {"HSE06": 0.15, "DD-r²SCAN": 0.14, "HISS": 0.17, "r²SCAN": 0.13}, "absorbed_light_that_frees_the_carrier_eV": {"HSE06": 0.82, "DD-r²SCAN": 0.84, "HISS": 1.0, "r²SCAN": 0.57}, "doubts_on_the_cross_section": "An attractive centre often captures much faster through its hydrogen-like states.", "direct_multiphonon_cross_section_at_300_K_cm²": {"HSE06": 1.8e-15, "DD-r²SCAN": 2.2e-16, "HISS": 6.3e-16, "r²SCAN": 1.4e-14}, "its_range_among_the_hybrids_in_decades": 0.9, "in_HSE06": {"coupling_eV_per_u½Å": 0.034, "coupling_taken_at": "Sn_P(0)", "Sommerfeld_factor_at_300_K": 6.8, "coefficient_at_300_K_cm³_per_s": 2.5e-08, "cross_section_cm²": {"150 K": 5.6e-16, "450 K": 4.3e-15}, "its_activation_energy_near_300_K_eV": 0.06}}, "agreement_between_methods": {"the_level_lies": {"in the gap's lower half": "HSE06, DD-r²SCAN, HISS and r²SCAN"}, "the_lower_barrier_on_the_curves_is": {"the hole's": "HSE06, DD-r²SCAN, HISS and r²SCAN"}, "the_electron's_capture_is": {"inverted": "HSE06, DD-r²SCAN, HISS and r²SCAN"}, "the_hole's_capture_is": {"inverted": "HSE06, DD-r²SCAN, HISS and r²SCAN"}, "range_of_λ_among_the_hybrids_as_percent_of_its_mean": 26}, "atoms_in_HSE06": {"orbital_that_takes_the_carrier": "By Löwdin's projections at x = 0.5 and one k-point, which can make like atoms differ, it has 26% on Sn1 (mostly p) and 16% on Ga4 (mostly p), and 9% on the half of the atoms that is furthest from the defect.", "bonds_and_near_distances_that_change_most_Å_from_0_to_-1": ["Ga4–Sn1 2.670 → 2.505", "P1–Ga5 2.372 → 2.335", "Ga6–P2 2.372 → 2.335", "P3–Ga4 2.327 → 2.358", "P3–Ga7 2.365 → 2.335", "Ga3–Sn1 2.532 → 2.505"], "columns": "atom | place at x = 0, in Å from the defect's middle | move to x = 1, in Å | moments at x = 0 and 1, in μB | Bader charges likewise", "nearest_atoms": ["Sn1 | 0.00 0.00 0.00 | 0.03 0.04 -0.04 | 0.28 0.00 | -0.13 -0.18", "Ga1 | 1.53 -1.42 1.42 | -0.05 0.01 -0.01 | 0.01 0.00 | 0.71 0.70", "Ga2 | -1.41 1.56 1.41 | -0.01 -0.08 0.00 | 0.03 0.00 | 0.71 0.69", "Ga3 | -1.41 -1.41 -1.56 | -0.01 0.00 0.08 | 0.03 0.00 | 0.71 0.69", "Ga4 | 1.52 1.55 -1.55 | -0.04 -0.07 0.07 | 0.17 0.00 | 0.75 0.69", "P1 | 2.77 0.01 -2.78 | 0.03 0.04 -0.02 | 0.05 0.00 | -0.95 -0.97", "P2 | 2.77 2.78 -0.01 | 0.03 0.02 -0.04 | 0.05 0.00 | -0.95 -0.97", "P3 | 0.00 2.80 -2.80 | 0.04 0.01 -0.01 | 0.04 0.00 | -0.95 -0.97", "Ga5 | 4.13 1.40 -4.14 | 0.01 0.00 -0.01 | 0.02 0.00 | 0.96 0.96", "Ga6 | 4.13 4.14 -1.40 | 0.01 0.01 0.00 | 0.02 0.00 | 0.96 0.96", "Ga7 | 1.39 4.15 -4.15 | 0.00 0.00 0.00 | 0.01 0.00 | 0.96 0.96"]}, "curves_in_HSE06": {"columns": "x | Q in u½Å | the cell's energy in eV above its own minimum, of Sn_P(0) | of Sn_P(-1). Brackets mark a point that the curve leaves out, as one charge's electrons are changing their state there or before it, and a dash one that wasn't obtained.", "points": ["-4.11 | -8.02 | 2.554 | (4.243)", "-2.93 | -5.72 | 1.378 | 2.865", "-1.87 | -3.65 | 0.586 | 1.685", "-0.88 | -1.72 | 0.135 | 0.790", "0.00 | 0.00 | 0.000 | 0.241", "0.25 | 0.49 | 0.011 | 0.139", "0.50 | 0.98 | 0.046 | 0.063", "0.75 | 1.46 | 0.102 | 0.016", "1.00 | 1.95 | 0.181 | 0.000", "2.43 | 4.75 | – | 0.629", "3.08 | 6.01 | – | 1.432", "3.72 | 7.25 | – | 2.640"]}, "host_crystal": {"primitive_cell_Å": ["2.7260 -2.7260 0.0000", "-2.7260 0.0000 -2.7260", "2.7260 2.7260 0.0000"], "supercell_matrix": [[-3, -6, -3], [-3, 0, 3], [-3, 0, -3]], "nearest_image_Å": 16.4, "means_over_directions_in_r²SCAN": {"optical_permittivity": 9.38, "static_permittivity": 11.4, "mean_longitudinal_optical_phonon_meV": 49}, "masses_of_one_band_and_valley_in_HSE06": {"electron": {"density_of_states": 0.38, "harmonic_mean": 0.3}, "hole": {"density_of_states": 0.66, "harmonic_mean": 0.23}}}, "notes_on_the_results": {"notes_with_values_in_HSE06_unless_they_name_another_method": ["In this host bonds that should be equal can come out slightly unequal. "]}, "run_times": ["HSE06 relaxation and search for lower electronic states in our DFT code, 3 runs (216 atoms): 21 to 34 s each on one H100.", "HSE06 in our DFT code: both charges' relaxations, the points of both curves, and the searches for lower electronic states (216 atoms): 253 s on one H100.", "HSE06 relaxation of the perfect supercell, and band edges in the primitive cell, in our DFT code (216 atoms): 12 s on one H100.", "HSE06 electron–phonon couplings with the band edges in our DFT code (216 atoms): 250 s on one H100.", "DD-r²SCAN in our DFT code: both charges' relaxations, the points of both curves, and the searches for lower electronic states (216 atoms): 332 s on one H100.", "DD-r²SCAN relaxation of the perfect supercell, and band edges in the primitive cell, in our DFT code (216 atoms): 23 s on one H200.", "HISS in our DFT code: both charges' relaxations, the points of both curves, and the searches for lower electronic states (216 atoms): 353 s on one H100.", "HISS relaxation of the perfect supercell, and band edges in the primitive cell, in our DFT code (216 atoms): 26 s on one H100.", "r²SCAN in our DFT code: both charges' relaxations, the points of both curves, and the searches for lower electronic states (216 atoms): 1,913 s on 32 vCPUs (Intel Xeon 6975P-C).", "r²SCAN relaxation of the perfect supercell, and band edges in the primitive cell, in our DFT code (216 atoms): 112 s on 32 vCPUs (Intel Xeon)."]}